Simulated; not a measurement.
{"formula": "Ni2MnSi", "space_group": "P4/mmm", "property": "orbital make-up of the electronic states", "method": {"name": "r²SCAN, with Löwdin's projections of the states", "program": "our DFT code", "known_error": "In our tests on 61 crystals, our DFT code and VASP agreed within 0.05 eV on a centre and 1 point on a share nine times in ten, but another choice of orbitals often changes a share by 10 to 60% of itself, and typically moves a centre by 0.1 eV, or by 0.3 for an early metal's d and 0.7 for a metal's p."}, "notes": ["Our DFT code projects the states on free atoms' orbitals, made orthogonal by Löwdin's method, and our own script averages over energy, so counts and shares are approximate.", "A shell's centre is the mean energy of the middle 80% of its filled states, over all its element's atoms, and its marks are the means around their 10% and 90% points. Its count includes its share of the bonds, so a formally empty shell has one too.", "Energies are from the Fermi level, and states are counted down to −12 eV, or −17 for Si 3p. A shell may have gaps between its marks, so its centre is a mean and needn't be a level. Weight in a distant band can pull a mark far out, and the centre too.", "Densities of states are of both spins, and are converged to about 5%, except beside narrow peaks and in dips. Those at the Fermi level are averaged over about 0.1 eV, so beside a steep edge they take in its tail.", "The rest of the states lies in shells that aren't named, such as most elements' outer s, or in no orbital, as between the atoms. Most metals' empty p shells aren't projected on, so their neighbours' counts and shares take in part of that weight.", "The remaining notes are on the crystal's structure and ground state.", "r²SCAN can give a metal moments that are too large, or that the real one lacks, and can choose the wrong order."], "caution": "The crystal's structure or ground state is in some doubt; see the notes after the results.", "structure": {"cell": {"a": 3.695, "c": 3.339}, "sites": [["Ni", "2e", 0, 0.5, 0.5], ["Mn", "1a", 0, 0, 0], ["Si", "1c", 0.5, 0.5, 0]], "relaxed_in": "r²SCAN", "starting_structure": "a calculated one from the Alexandria database"}, "values": {"filled_shells": {"Ni 3d": {"electrons_per_atom": 8.8, "centre_eV": -2.63, "lower_mark_eV": -4.6, "upper_mark_eV": -1.2}, "Mn 3d": {"electrons_per_atom": 5.7, "centre_eV": -3.18, "lower_mark_eV": -5.3, "upper_mark_eV": -1.3}, "Si 3p": {"electrons_per_atom": 3.2, "centre_eV": -4.93, "lower_mark_eV": -7.5, "upper_mark_eV": -1.5}}, "states_at_the_fermi_level_per_eV_per_atom": 0.43, "mean_states_per_eV_per_atom_in_ranges_from_the_fermi_level": {"−1.5 to 0 eV": 0.64, "−0.3 to 0 eV": 0.47, "0 to 0.3 eV": 0.55, "0 to 1.5 eV": 0.6}, "shares_at_the_fermi_level_percent": {"Ni 3d": 46, "Mn 3d": 25, "Si 3p": 18, "the rest": 12}, "states_at_the_fermi_level_per_eV_per_atom_of_its_element": {"Ni 3d": 0.39, "Mn 3d": 0.42, "Si 3p": 0.3}}, "ground_state": {"method": "r²SCAN", "program": "our DFT code", "energy_above_hull_meV_per_atom": 112, "magnetic_order": "antiferromagnetic", "kind_of_order_is_decided_in_this_method": false}, "notes_on_the_results": {"notes": ["Within 1.5 eV of the Fermi level the density of states, per eV and atom and averaged over about 0.1 eV, is highest (1.26) at the lower end of that range. Within 1.5 eV of the Fermi level it is lowest (0.39) at −0.75 eV.", "The remaining notes are on the crystal's structure and ground state.", "Another structure of this formula, one from the Materials Project in space group Fm-3m, lies 38 meV per atom below the crystal.", "The magnetic order is undecided, since the lowest states are too close to rank with confidence."]}, "run_times": {"this_property": ["Our DFT code, r²SCAN single point with density of states (16 atoms, 330 k-points, 1,800-point k-mesh for the density of states, spin-polarised): 38 s on 16 vCPUs (AMD EPYC)."]}}